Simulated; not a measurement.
{"formula": "RbHTeOF4", "space_group": "C2/c", "property": "second-order optical susceptibility", "method": {"name": "the symmetry of the structure as r²SCAN relaxed it, within 0.03 Å", "program": "dft", "known_error": "It is exact for that structure, but the relaxation can lose a weak distortion, and can't find one that the starting structure's symmetry forbids."}, "notes": ["The values leave out spin–orbit coupling.", "The remaining notes are on the crystal's structure and ground state.", "The gap of a halide in r²SCAN is typically 25 to 35% too narrow, by our tests."], "values": {"powder_d_pm_per_V": 0.0, "largest_d_with_pump_and_harmonic_polarised_alike_pm_per_V": 0.0}, "structure": {"cell": {"a": 15.815, "b": 4.864, "c": 13.723, "beta": 93.59}, "sites": [["Rb", "8f", 0.1499, 0.1062, 0.3694], ["H", "8f", 0.1814, 0.1399, 0.1274], ["Te", "8f", 0.0876, 0.4673, 0.6227], ["O", "8f", 0.1872, 0.3241, 0.1565], ["F", "8f", 0.0287, 0.1812, 0.1468], ["F", "8f", 0.1008, 0.3785, 0.7657], ["F", "8f", 0.1006, 0.3921, 0.9862], ["F", "8f", 0.1786, 0.1822, 0.5896]], "relaxed_in": "r²SCAN", "starting_structure": "a calculated one from the Materials Project"}, "ground_state": {"method": "r²SCAN", "program": "dft", "energy_above_hull_meV_per_atom": 0, "magnetic_order": "none"}, "notes_on_the_results": {"notes": ["It is zero, since the crystal has an inversion centre.", "The remaining notes are on the crystal's structure and ground state.", "The crystal's relaxation began in space group Cc with 32 atoms in the primitive cell, and ended within 0.03 Å of the higher symmetry of space group C2/c."]}}